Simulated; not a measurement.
{"formula": "MgCdTe2", "space_group": "P-4m2", "property": "dielectric response", "method": {"name": "r²SCAN perturbation theory for the field, and r²SCAN+rVV10 finite displacements for the vibrations, at 0 K", "program": "dft", "known_error": "In our tests against measurements, in r²SCAN, electronic permittivities of main-group and closed-shell compounds were typically 4% too high (65 crystals), and static ones under 20 were 4% off (85, mostly measured at room temperature)."}, "notes": ["The indices and the reflectance, at normal incidence, hold well below the gap and above the vibrations, and the polarisability is by Clausius and Mossotti's relation. A single permittivity is a mean over directions, and the single index and the reflectance follow from the mean electronic permittivity. The principal indices are listed lowest first, and the birefringence is their spread.", "Tensors have x along a and y in the plane of a and b, and a Born tensor is that of the atom at its site's listed position, with a row for each direction of the field.", "The listed frequencies are harmonic, at Γ and transverse, with each degenerate set given once. Stability away from Γ wasn't calculated.", "The static permittivity is for a cell that keeps its shape, so it leaves out any part from a piezoelectric strain.", "The values leave out spin–orbit coupling.", "The remaining notes are on the crystal's structure and ground state.", "The gap in r²SCAN+rVV10 is typically 20 to 30% too narrow, by our tests.", "With spin–orbit coupling a gap in r²SCAN+rVV10 is usually too narrow, so it needn't be nearer the real one than the gap without."], "values": {"static_permittivity": 8.66, "electronic_permittivity": 6.05, "ionic_permittivity": 2.61, "refractive_index": 2.46, "principal_refractive_indices": [2.451, 2.464, 2.464], "birefringence": 0.013, "reflectance_below_the_gap": 0.178, "electronic_polarisability_Å3_per_formula_unit": 20.3, "static_permittivity_tensor": [[8.71, 0, 0], [0, 8.71, 0], [0, 0, 8.56]], "electronic_permittivity_tensor": [[6.07, 0, 0], [0, 6.07, 0], [0, 0, 6.01]], "born_charges_e": [{"site": "Mg", "mean": 1.91, "tensor": [[1.85, 0, 0], [0, 1.85, 0], [0, 0, 2.05]]}, {"site": "Cd", "mean": 2.16, "tensor": [[2.23, 0, 0], [0, 2.23, 0], [0, 0, 2.04]]}, {"site": "Te", "mean": -2.04, "tensor": [[-2.15, 0, 0], [0, -1.92, 0], [0, 0, -2.04]]}], "infrared_active_frequencies_cm-1": [43, 137, 142, 245, 260], "permittivity_that_each_adds": [0.17, 0.5, 0.88, 0.71, 0.35], "other_optical_frequencies_cm-1": [126], "highest_polar_longitudinal_frequency_cm-1": 284}, "structure": {"cell": {"a": 4.589, "c": 6.454}, "sites": [["Mg", "1a", 0, 0, 0], ["Cd", "1c", 0.5, 0.5, 0.5], ["Te", "2g", 0, 0.5, 0.2445]], "relaxed_in": "r²SCAN+rVV10", "starting_structure": "a calculated one from the Materials Project"}, "ground_state": {"method": "r²SCAN+rVV10", "program": "dft", "energy_above_hull_meV_per_atom": 3, "magnetic_order": "none"}, "notes_on_the_results": {"notes": ["Of the 2.61 that the ions add to the mean permittivity, 0.88 comes from the vibration at 142 cm⁻¹ (kinetic energy 55% Te and 45% Cd), 0.71 from that at 245 cm⁻¹ (83% Mg and 17% Te) and 0.50 from that at 137 cm⁻¹ (70% Cd and 29% Te). The lowest vibration that adds 0.1 or more is at 43 cm⁻¹ (63% Te, 27% Cd and 11% Mg), and adds 0.17. The polar vibrations' mean frequency, weighted by what each adds and taken over inverse squares, is 121 cm⁻¹.", "The lowest optical vibration's kinetic energy is 63% Te, 27% Cd and 11% Mg, and the highest one's 94% Mg."]}, "run_times": {"this_property": ["r²SCAN+rVV10 finite-difference Γ-point phonons with their ground state (4 atoms, 108 k-points): 36 s on 4 vCPUs (AMD EPYC).", "r²SCAN DFPT permittivity and Born charges with their ground state (4 atoms, 108 k-points, 108-point k-mesh for the density and further k-points of its own for the field's response): 43 s on 4 vCPUs (Intel Xeon 6975P-C).", "Together these used 5.3 vCPU-minutes."]}}